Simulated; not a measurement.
{"formula": "Ba(IO3)2·H2O", "space_group": "C2/c", "property": "the elastic constants, and the bulk, shear and Young's moduli", "method": {"name": "small strains, starting from the crystal as relaxed in vdW-DF3-opt2", "program": "VASP 6.6.1", "run_in": "vdW-DF3-opt2", "as_run": ["VASP strained the relaxed crystal, in vdW-DF3-opt2."], "in_general": "The cell is strained slightly along each independent direction, its atoms are relaxed, and the elastic constants are read from the stresses, in the ground state's own method and magnetic order. The moduli are Hill's means for a dense polycrystal at 0 K. They say how a perfect crystal gives at first, and nothing of when it yields or breaks. Our DFT code, VASP or ABINIT gives the forces and stresses, and our own scripts fit the constants to them. Outside our DFT code they also relax the atoms, and they correct VASP's stress for its cutoff."}, "notes": ["VASP strained the relaxed crystal, in vdW-DF3-opt2."], "caution": "Some of these results are doubtful; see the notes after them.", "structure": {"cell": {"a": 13.123, "b": 7.897, "c": 9.026, "beta": 131.55}, "sites": [["Ba", "4e", 0, 0.1372, 0.25], ["H", "8f", 0.0341, 0.2706, 0.8653], ["I", "8f", 0.1855, 0.4612, 0.6941], ["O", "4e", 0, 0.7998, 0.25], ["O", "8f", 0.083, 0.3423, 0.0889], ["O", "8f", 0.1456, 0.0538, 0.6344], ["O", "8f", 0.1853, 0.409, 0.4966]], "relaxed_in": "vdW-DF3-opt2", "starting_structure": "a measured one from the Crystallography Open Database"}, "values": {"bulk_modulus_in_GPa": null, "shear_modulus_in_GPa": null, "Young's_modulus_in_GPa": null}, "notes_on_the_results": {"notes": ["Stiffness: a strain of about 1% moves atoms by up to 0.38 Å, too far for the stresses to be taken as linear in it, so there are no reliable elastic constants. The crystal is very soft along that motion, or unstable. Atoms of the site O1 move furthest, one of them roughly along [101], under the strain ε₂ = −1%, ε₄ = +1.5% (x along a and y in the plane of a and b).", "A linear fit to the stresses all the same gives, in GPa, C₁₁ = 63.1, C₁₂ = 19.4, C₁₃ = 19.2, C₂₂ = 45.5, C₂₃ = 28.2, C₃₃ = 96.1, C₄₄ = 3.5, C₅₅ = 13.2, C₆₆ = −7.6, C₁₅ = 1.9, C₂₅ = −5.8, C₃₅ = 1.8, C₄₆ = 14.3 (atoms relaxed under strains of about 1%, x along a and y in the plane of a and b). By those the crystal would be mechanically unstable. These numbers may be far off, and don't count as results."]}, "run_times": {"this_calculation": ["The learned potential PET-OMat, finite-difference Hessian to precondition DFT's relaxation, 8 runs (24 atoms): 9 to 14 s each on 4 vCPUs (Intel Xeon), summing to 91 s.", "VASP, vdW-DF3-opt2 relaxation in a fixed cell for the elastic constants, 8 runs (24 atoms, 60 k-points): from 4.6 min (3 steps) to 94 min (15 steps) on 32 vCPUs, summing to 4.0 h.", "Together these used 127 vCPU-hours."]}}